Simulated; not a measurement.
{"formula": "Zr2RuZn", "space_group": "P4/mmm", "property": "orbital make-up of the electronic states", "method": {"name": "r²SCAN, with Löwdin's projections of the states", "program": "our DFT code", "known_error": "In our tests on 61 crystals, our DFT code and VASP agreed within 0.05 eV on a centre and 1 point on a share nine times in ten, but another choice of orbitals often changes a share by 10 to 60% of itself, and typically moves a centre by 0.1 eV, or by 0.3 for an early metal's d and 0.7 for a metal's p."}, "notes": ["Our DFT code projects the states on free atoms' orbitals, made orthogonal by Löwdin's method, and our own script averages over energy, so counts and shares are approximate.", "A shell's centre is the mean energy of the middle 80% of its filled states, over all its element's atoms, and its marks are the means around their 10% and 90% points. Its count includes its share of the bonds, so a formally empty shell has one too.", "In our tests against measurement (in arXiv:1505.05245 and arXiv:2007.11150), r²SCAN put the d states of Zn and Cd 1.6 to 3.2 eV too high.", "Energies are from the Fermi level, and states are counted down to −12 eV, or −17 for Zr 4d and Zn 3d. A shell may have gaps between its marks, so its centre is a mean and needn't be a level. Weight in a distant band can pull a mark far out, and the centre too.", "Densities of states are of both spins, and are converged to about 5%, except beside narrow peaks and in dips. Those at the Fermi level are averaged over about 0.1 eV, so beside a steep edge they take in its tail.", "The rest of the states lies in shells that aren't named, such as most elements' outer s, or in no orbital, as between the atoms. Most metals' empty p shells aren't projected on, so their neighbours' counts and shares take in part of that weight."], "structure": {"cell": {"a": 3.274, "c": 6.665}, "sites": [["Zr", "2g", 0, 0, 0.2432], ["Ru", "1c", 0.5, 0.5, 0], ["Zn", "1d", 0.5, 0.5, 0.5]], "relaxed_in": "r²SCAN", "starting_structure": "a calculated one from the Alexandria database"}, "values": {"filled_shells": {"Zr 4d": {"electrons_per_atom": 3.2, "centre_eV": -2.34, "lower_mark_eV": -4.7, "upper_mark_eV": -0.5}, "Ru 4d": {"electrons_per_atom": 7.3, "centre_eV": -2.84, "lower_mark_eV": -4.0, "upper_mark_eV": -1.6}, "Zn 3d": {"electrons_per_atom": 9.9, "centre_eV": -7.4, "lower_mark_eV": -7.5, "upper_mark_eV": -7.2}}, "states_at_the_fermi_level_per_eV_per_atom": 0.33, "mean_states_per_eV_per_atom_in_ranges_from_the_fermi_level": {"−1.5 to 0 eV": 0.61, "−0.3 to 0 eV": 0.37, "0 to 0.3 eV": 0.41, "0 to 1.5 eV": 0.95}, "shares_at_the_fermi_level_percent": {"Zr 4d": 66, "Ru 4d": 14, "the rest": 19}, "states_at_the_fermi_level_per_eV_per_atom_of_its_element": {"Zr 4d": 0.44, "Ru 4d": 0.19, "Zn 3d": 0.007}}, "ground_state": {"method": "r²SCAN", "program": "our DFT code", "energy_above_hull_meV_per_atom": 35, "magnetic_order": "none"}, "notes_on_the_results": {"notes": ["Within 1.5 eV of the Fermi level the density of states, per eV and atom and averaged over about 0.1 eV, is highest (1.35) at +1.40 eV. Within 1.5 eV of the Fermi level it is lowest (0.33) at +0.05 eV."]}, "run_times": {"this_property": ["Our DFT code, r²SCAN single point with density of states (4 atoms, 726 k-points, 4,000-point k-mesh for the density of states): 17 s on 4 vCPUs (AMD EPYC)."]}}